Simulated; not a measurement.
{"formula": "CaBiO3", "space_group": "C2/c", "property": "spin–orbit splittings at the band edges", "method": {"name": "r²SCAN with spin–orbit coupling", "program": "dft", "known_error": "In our tests on 11 semiconductors with no atom heavier than tellurium, r²SCAN's split-off energies were typically 5% under the measured ones (in Carrier and Wei, arXiv:cond-mat/0403409), while its gaps are usually too narrow, and its spin splittings have had only one test against measurement (Sakano et al., arXiv:1205.3005)."}, "notes": ["The bands, and so the gap, were made self-consistent with spin–orbit coupling, with no atom moved.", "The crystal has an inversion, which with time reversal keeps every level twofold, so no band's spins are split.", "Coordinates of k are in the reciprocal axes of the conventional cell.", "The remaining notes are on the crystal's structure and ground state.", "The gap in r²SCAN is typically 20 to 30% too narrow, by our tests."], "values": {"r²SCAN_gap_without_the_coupling_eV": 1.28, "r²SCAN_gap_with_the_coupling_eV": 1.22, "valence_top_at": "near k = (0, 0.54, 0)", "conduction_bottom_at": "Γ", "valence_spin_splitting_meV": 0, "valence_spin_splitting_coefficient_α_eV_Å": 0, "conduction_spin_splitting_meV": 0, "conduction_spin_splitting_coefficient_α_eV_Å": 0}, "structure": {"cell": {"a": 10.481, "b": 5.914, "c": 10.019, "beta": 110.29}, "sites": [["Ca", "8f", 0.1439, 0.1821, 0.6238], ["Bi", "4c", 0.25, 0.25, 0], ["Bi", "4e", 0, 0.2913, 0.25], ["O", "8f", 0.0695, 0.2267, 0.0521], ["O", "8f", 0.1572, 0.4344, 0.8097], ["O", "8f", 0.1883, 0.057, 0.3906]], "relaxed_in": "r²SCAN", "starting_structure": "a calculated one from the Alexandria database"}, "ground_state": {"method": "r²SCAN", "program": "dft", "energy_above_hull_meV_per_atom": 39, "magnetic_order": "none"}, "notes_on_the_results": {"notes": ["Without the coupling, neither edge is a threefold level that lies clear of the other bands, so no split-off energy is given.", "The remaining notes are on the crystal's structure and ground state.", "Another structure of this formula, one from OQMD in space group R3, lies 39 meV per atom below the crystal."]}, "run_times": {"this_property": ["r²SCAN+SOC single point with band energies (20 atoms, 32 k-points, with a search for the band edges over many further k-points): 24 s on 16 vCPUs (AMD EPYC)."]}}